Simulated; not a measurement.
{"formula": "Ba3ScBi3", "space_group": "P2_1/c", "property": "orbital make-up of the electronic states", "method": {"name": "r²SCAN+rVV10, with Löwdin's projections of the states", "program": "our DFT code", "known_error": "In our tests on 61 crystals, our DFT code and VASP agreed within 0.05 eV on a centre and 1 point on a share nine times in ten, but another choice of orbitals often changes a share by 10 to 60% of itself, and typically moves a centre by 0.1 eV, or by 0.3 for an early metal's d and 0.7 for a metal's p."}, "notes": ["Our DFT code projects the states on free atoms' orbitals, made orthogonal by Löwdin's method, and our own script averages over energy, so counts and shares are approximate.", "A shell's centre is the mean energy of the middle 80% of its filled states, over all its element's atoms, and its marks are the means around their 10% and 90% points. Its count includes its share of the bonds, so a formally empty shell has one too.", "Energies are from the valence-band top, and states are counted down to −17 eV. A shell may have gaps between its marks, so its centre is a mean and needn't be a level. Weight in a distant band can pull a mark far out, and the centre too.", "The shares of the highest filled and the lowest empty state are means over any states that are degenerate with them. Those within 0.3 eV can differ, since a flatter band nearby can outweigh that state.", "The rest of the states lies in shells that aren't named, such as most elements' outer s, or in no orbital, as between the atoms. Most metals' empty p shells aren't projected on, so their neighbours' counts and shares take in part of that weight.", "The empty d shell of Ba is projected on for the shares, and not for the counts.", "The d shells of Ba and Sc are wide enough to take in part of the neighbours' states, so their weight in the filled states can be too high.", "These states are calculated without spin–orbit coupling, which would split Ba 5p and Bi 6p.", "The remaining notes are on the crystal's structure and ground state.", "Without spin–orbit coupling, the gap in r²SCAN+rVV10 of a compound of Pb, Bi or Po can be far wider than the real one, as it is in PbTe and Bi₂Te₃.", "With spin–orbit coupling a gap in r²SCAN+rVV10 is usually too narrow, so it needn't be nearer the real one than the gap without."], "caution": "The crystal's structure or ground state is in some doubt; see the notes after the results.", "structure": {"cell": {"a": 9.885, "b": 8.745, "c": 13.877, "beta": 99.38}, "sites": [["Ba", "4e", 0.0954, 0.2365, 0.0834], ["Ba", "4e", 0.2171, 0.7378, 0.2239], ["Ba", "4e", 0.4024, 0.1798, 0.8819], ["Sc", "4e", 0.3231, 0.5803, 0.9624], ["Bi", "4e", 0.1034, 0.0746, 0.3406], ["Bi", "4e", 0.2458, 0.6091, 0.4938], ["Bi", "4e", 0.4373, 0.0807, 0.6401]], "relaxed_in": "r²SCAN+rVV10", "starting_structure": "a guess, made by putting other elements into another crystal's structure, and relaxing or resizing it with learned potentials"}, "values": {"filled_shells": {"Ba 5p": {"electrons_per_atom": 6.0, "centre_eV": -13.47, "lower_mark_eV": -13.6, "upper_mark_eV": -13.3}, "Sc 3d": {"electrons_per_atom": 1.7, "centre_eV": -0.98, "lower_mark_eV": null, "upper_mark_eV": -0.4}, "Bi 6s": {"electrons_per_atom": 1.8, "centre_eV": -9.54, "lower_mark_eV": -10.0, "upper_mark_eV": -9.3}, "Bi 6p": {"electrons_per_atom": 4.7, "centre_eV": -0.98, "lower_mark_eV": -2.1, "upper_mark_eV": -0.3}}, "shares_within_0.3_eV_of_the_valence_band_top_percent": {"Bi 6p": 73, "Ba 5d": 18, "Sc 3d": 6, "the rest": 3}, "shares_within_0.3_eV_of_the_conduction_band_bottom_percent": {"Sc 3d": 51, "Ba 5d": 38, "Bi 6p": 4, "the rest": 6}, "shares_of_the_highest_filled_state_percent": {"Bi 6p": 78, "Ba 5d": 17, "Sc 3d": 2, "the rest": 3}, "shares_of_the_lowest_empty_state_percent": {"Ba 5d": 49, "Sc 3d": 43, "Bi 6p": 3, "the rest": 5}}, "ground_state": {"method": "r²SCAN+rVV10", "program": "our DFT code", "energy_above_hull_meV_per_atom": 0, "magnetic_order": "none"}, "notes_on_the_results": {"notes": ["Part of Sc 3d lies far down, among the s bands, which pull its lower mark down to −4.6 eV, so that isn't given as a value.", "The highest energy at which Ba 5p holds most of the states is −13.28 eV, and the next band begins 3.15 eV above that.", "The remaining notes are on the crystal's structure and ground state.", "The ground state's band edges weren't searched for again with spin–orbit coupling, so its gap with that may be too wide."]}, "run_times": {"this_property": ["Our DFT code, r²SCAN+rVV10 single point with density of states, 2 runs (28 atoms, 3×3×3 k-mesh, 168-point k-mesh for the density of states): 2.9 min each on 16 vCPUs (AMD EPYC).", "Of these, the runs added for the analysis of the shells (methods run: r²SCAN+rVV10) used 47 vCPU-minutes.", "Of these, the runs added for the analysis of the band edges (methods run: r²SCAN+rVV10) used 47 vCPU-minutes.", "A calculation may also rest on runs that weren't added for it."]}}